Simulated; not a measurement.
{"formula": "FePt6Al", "space_group": "P4/mmm", "property": "orbital make-up of the electronic states", "method": {"name": "r²SCAN, with Löwdin's projections of the states", "program": "our DFT code", "known_error": "In our tests on 61 crystals, our DFT code and VASP agreed within 0.05 eV on a centre and 1 point on a share nine times in ten, but another choice of orbitals often changes a share by 10 to 60% of itself, and typically moves a centre by 0.1 eV, or by 0.3 for an early metal's d and 0.7 for a metal's p."}, "notes": ["Our DFT code projects the states on free atoms' orbitals, made orthogonal by Löwdin's method, and our own script averages over energy, so counts and shares are approximate.", "A shell's centre is the mean energy of the middle 80% of its filled states, over all its element's atoms, and its marks are the means around their 10% and 90% points. Its count includes its share of the bonds, so a formally empty shell has one too.", "Energies are from the Fermi level, and states are counted down to −12 eV, or −17 for Al 3p. A shell may have gaps between its marks, so its centre is a mean and needn't be a level. Weight in a distant band can pull a mark far out, and the centre too.", "Densities of states are of both spins, and are converged to about 5%, except beside narrow peaks and in dips. Those at the Fermi level are averaged over about 0.1 eV, so beside a steep edge they take in its tail.", "The rest of the states lies in shells that aren't named, such as most elements' outer s, or in no orbital, as between the atoms. Most metals' empty p shells aren't projected on, so their neighbours' counts and shares take in part of that weight.", "These states are calculated without spin–orbit coupling, which would split Pt 5d.", "The remaining notes are on the crystal's structure and ground state.", "r²SCAN puts the magnetic metals Cr, Fe and Co too low in energy beside many of their compounds, so one that has been made can seem unstable, most of all where that element is among its competing phases.", "r²SCAN can give a metal moments that are too large, or that the real one lacks, and can choose the wrong order."], "structure": {"cell": {"a": 3.885, "c": 7.785}, "sites": [["Fe", "1a", 0, 0, 0], ["Pt", "1c", 0.5, 0.5, 0], ["Pt", "1d", 0.5, 0.5, 0.5], ["Pt", "4i", 0, 0.5, 0.2498], ["Al", "1b", 0, 0, 0.5]], "relaxed_in": "r²SCAN", "starting_structure": "a calculated one from the Alexandria database"}, "values": {"filled_shells": {"Fe 3d": {"electrons_per_atom": 6.3, "centre_eV": -4.2, "lower_mark_eV": -6.2, "upper_mark_eV": -1.4}, "Pt 5d": {"electrons_per_atom": 9.0, "centre_eV": -3.66, "lower_mark_eV": -6.3, "upper_mark_eV": -1.2}, "Al 3p": {"electrons_per_atom": 2.1, "centre_eV": -5.09, "lower_mark_eV": -8.1, "upper_mark_eV": -1.6}}, "states_at_the_fermi_level_per_eV_per_atom": 0.67, "mean_states_per_eV_per_atom_in_ranges_from_the_fermi_level": {"−1.5 to 0 eV": 0.79, "−0.3 to 0 eV": 0.66, "0 to 0.3 eV": 0.57, "0 to 1.5 eV": 0.61}, "shares_at_the_fermi_level_percent": {"Pt 5d": 84, "Fe 3d": 5, "Al 3p": 2, "the rest": 8}, "states_at_the_fermi_level_per_eV_per_atom_of_its_element": {"Fe 3d": 0.26, "Pt 5d": 0.76, "Al 3p": 0.12}}, "ground_state": {"method": "r²SCAN", "program": "our DFT code", "energy_above_hull_meV_per_atom": 8, "magnetic_order": "antiferromagnetic"}, "notes_on_the_results": {"notes": ["Within 1.5 eV of the Fermi level the density of states, per eV and atom and averaged over about 0.1 eV, is highest (1.32) at +0.75 eV. It stays above half of that from +0.58 to +0.97 eV. Within 1.5 eV of the Fermi level it is lowest (0.24) at the upper end of that range."]}, "run_times": {"this_property": ["Our DFT code, r²SCAN single point with density of states (16 atoms, 225 k-points, 1,377-point k-mesh for the density of states, spin-polarised): 59 s on 16 vCPUs (AMD EPYC)."]}}